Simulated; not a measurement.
{"formula": "BaClF", "space_group": "P4/nmm", "property": "the elastic constants, and the bulk, shear and Young's moduli", "method": {"name": "small strains, starting from the crystal as relaxed in SCAN", "program": "VASP 6.6.1", "run_in": "SCAN", "as_run": ["VASP strained the relaxed crystal, in SCAN."], "in_general": "The cell is strained slightly along each independent direction, its atoms are relaxed, and the elastic constants are read from the stresses, in the ground state's own method and magnetic order. The moduli are Hill's means for a dense polycrystal at 0 K. They say how a perfect crystal gives at first, and nothing of when it yields or breaks. Our DFT code, VASP or ABINIT gives the forces and stresses, and our own scripts fit the constants to them. Outside our DFT code they also relax the atoms, and they correct VASP's stress for its cutoff."}, "notes": ["VASP strained the relaxed crystal, in SCAN."], "values": {"bulk_modulus_in_GPa": 50, "shear_modulus_in_GPa": 22, "Young's_modulus_in_GPa": 58}, "structure": {"origin_choice": 2, "cell": {"a": 4.392, "c": 7.222}, "sites": [["Ba", "2c", 0.25, 0.25, 0.204], ["Cl", "2c", 0.25, 0.25, 0.649], ["F", "2a", 0.75, 0.25, 0]], "relaxed_in": "SCAN", "starting_structure": "a measured one from the Crystallography Open Database"}, "notes_on_the_results": {"notes": ["Elastic constants in GPa (atoms relaxed under strains of about 1%, x along a and y in the plane of a and b): C₁₁ = 83.8, C₁₂ = 29.4, C₁₃ = 39.3, C₃₃ = 66.7, C₄₄ = 23.0, C₆₆ = 25.5.", "A polycrystal, by Hill's mean: bulk modulus 50.0 GPa, shear modulus 22.2 GPa, Young's modulus 58.1 GPa, Poisson's ratio 0.31."]}, "run_times": {"this_calculation": ["The learned potential PET-OMat, finite-difference Hessian to precondition DFT's relaxation, 5 runs (6 atoms): 11 to 12 s each on 4 vCPUs (AMD EPYC), summing to 56 s.", "VASP, SCAN relaxation in a fixed cell for the elastic constants, 2 runs (6 atoms, 128 k-points, 6 steps): 3.5 to 13 min each on 16 vCPUs (AMD EPYC).", "VASP, SCAN relaxation in a fixed cell for the elastic constants, 3 runs (6 atoms, 128 k-points): from 58 s (1 step) to 3.3 min (4 steps) on 4 vCPUs (Intel Xeon), summing to 7.0 min.", "Together these used 4.8 vCPU-hours."]}}